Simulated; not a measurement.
{"formula": "Ni2MnGa", "space_group": "Fm-3m", "property": "surface energy and work function", "of": {"face": "(1 1 1)", "terminations": ["half a plane of Ni, with Mn at 0.83 Å beneath it as cut", "half a plane of Ni, with Ga at 0.83 Å beneath it as cut"]}, "method": {"name": "r²SCAN on a slab", "program": "dft", "known_error": "In our r²SCAN tests on four faces of Fe and Ni, work functions were 0.25 to 1.0 eV too low, and Fe's mean surface energy matched measurement; other magnets' are untested."}, "notes": ["The slab was started in the crystal's magnetic order, and no other was tried at the face.", "The surface stress is rough: in our test on one face of a metal, it went from 0.8 to 1.9 N/m with the mesh and the thickness.", "The moments are sizes, for each element's outermost atoms, however deep those lie. Each is within a sphere whose radius is about 0.4 of its atom's shortest bond, so a change in that bond at the face changes the value by that alone.", "The cut leaves half of one plane on each side, and a face that ends in a whole plane can have very different values.", "The cut breaks 20.8 Mn–Ga (2.88 Å), 20.8 Ni–Ga (2.50 Å), 20.8 Ni–Mn (2.50 Å) and 20.8 Ni–Ni (2.88 Å) bonds per nm², for the two new faces together.", "The slab's two sides differ, so its energy and stress are their means, and any pair of numbers is in the order of the terminations.", "The slab is bare and stoichiometric. A learned potential (PET-OMat) chose its cut and starting positions, from which r²SCAN relaxed it, with its middle held. A reconstruction may have been missed, and no other thickness was tried.", "The remaining notes are on the crystal's structure and ground state.", "A real form can lie above another if it is made at high pressure or temperature. DFT can also misrank two forms, as r²SCAN puts rutile above anatase, and hcp Co above bcc.", "r²SCAN can give a metal moments that are too large, or that the real one lacks, and can choose the wrong order."], "caution": "The crystal's structure or ground state is in some doubt; see the notes after the results.", "values": {"mean_surface_energy_J_per_m2": 1.99, "work_function_eV": [4.19, 4.41], "mean_tensile_surface_stress_averaged_over_directions_N_per_m": 2.3, "outer_atoms_move_out_from_slab_middle_A": [{"Ni": -0.32}, {"Ni": -0.31}], "moment_within_spheres_of_topmost_atoms_μB": [{"Ni": 0.31, "Mn": 3.96}, {"Ni": 0.31, "Mn": 3.54}], "their_moment_within_spheres_in_the_crystal_μB": [{"Ni": 0.56, "Mn": 3.65}, {"Ni": 0.56, "Mn": 3.65}]}, "structure": {"cell": {"a": 5.769}, "sites": [["Ni", "8c", 0.25, 0.25, 0.25], ["Mn", "4a", 0, 0, 0], ["Ga", "4b", 0.5, 0.5, 0.5]], "relaxed_in": "r²SCAN", "starting_structure": "a calculated one from the Materials Project", "slab": {"atoms": 32, "thickness_A": 13.3, "surface_cell": {"a": 4.08, "b": 7.07, "gamma": 90.0}}}, "ground_state": {"method": "r²SCAN", "program": "dft", "energy_above_hull_meV_per_atom": 11, "magnetic_order": "ferromagnetic"}, "notes_on_the_results": {"notes": ["Another cut of this face gives 1.93 J/m², as the mean of its two sides.", "Another cut of this face gives 2.06 J/m².", "The remaining notes are on the crystal's structure and ground state.", "The crystal lies 11 meV per atom above another structure of this formula, one from the Materials Project in space group I4/mmm."]}, "run_times": {"this_property": ["The learned potential PET-OMat, first guess at the structure, which DFT may not use (4 atoms): 10 s on 4 vCPUs (AMD EPYC).", "The learned potential PET-OMat, screening and relaxations of candidate slabs, 3 runs (at most 96 atoms): from 24 s (1 face) to 83 s (7 faces) on 16 vCPUs, summing to 2.2 min.", "r²SCAN relaxation in a fixed cell, 6 runs (spin-polarised, cell with vacuum, 4 steps): from 25 s (16 atoms, 81 k-points) to 1.9 min (32 atoms, 54 k-points) on 16 vCPUs (AMD EPYC), summing to 5.7 min.", "r²SCAN single point, 8 runs (spin-polarised): from 26 s (8 atoms, 2,300 k-points) to 2.5 min (32 atoms, 112 k-points, cell with vacuum) on 16 vCPUs (AMD EPYC), summing to 9.2 min.", "r²SCAN single point, 3 runs (4 atoms, spin-polarised): from 56 s (3,920 k-points) to 2.1 min (4,480 k-points) on 4 vCPUs (AMD EPYC), summing to 4.0 min.", "Together these used 4.8 vCPU-hours.", "These runs were for 6 cuts of its faces together."]}}